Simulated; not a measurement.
{"series": "The ions of Ti(OMe)₄₋ₙ(SMe)ₙ, in the gas", "what_changes": "the number of OMe ligands that SMe replaces, n", "about": "These values are gathered from the members' own records, and the series may have further members that aren't given here. A pair of members is compared in the methods that have both. The methods disagree on it if two put it in opposite orders, each by more than any stated margin, and it's otherwise too close to tell if one is within that margin. Signs are counted likewise. A percentage is null where the mean size is within the margin. Agreement between methods doesn't show that they're right.", "quantities": [{"quantity": "the vertical ionisation energy, in eV", "methods_and_checks": ["Single points in PySCF, in a triple-zeta basis with diffuse functions (quadruple zeta for CCSD(T)), on ωB97X-D3(BJ) structures, with a shared spin–orbit shift and, unless the value is vertical, zero-point energy. A member may never have been made. The check that follows covers only the members that are marked as within it. On 24 measured vertical ionisation energies of transition metals' compounds (d⁰ and d¹⁰ halides and oxides, metallocenes and two carbonyls), ωB97M-V is off by a mean of 0.22 eV (2.3%), which passes the limit of 5% that was set beforehand, as do its trends."], "members": [{"member": "Ti(OMe)4", "ωB97M-V": 9.78, "PBE0-D3(BJ)": 9.29, "r²SCAN-D4": 8.82, "B2GP-PLYP-D3(BJ)": 9.72, "CCSD(T)": 9.82}, {"member": "Ti(OMe)3(SMe)", "ωB97M-V": 8.32, "PBE0-D3(BJ)": 8.17, "r²SCAN-D4": 8.05, "B2GP-PLYP-D3(BJ)": 8.2}, {"member": "Ti(SMe)4", "ωB97M-V": 8.72, "PBE0-D3(BJ)": 8.39, "r²SCAN-D4": 8.17, "B2GP-PLYP-D3(BJ)": 8.6}], "agreement": {"margin": 0.05, "all methods": {"on_each_member's_sign": {"agree": 3, "disagree": 0}, "on_each_pair's_order": {"agree": 3, "disagree": 0}}, "PBE0-D3(BJ) against ωB97M-V": {"on_each_member's_sign": {"agree": 3, "disagree": 0}, "on_each_pair's_order": {"agree": 3, "disagree": 0}, "mean_difference": -0.323, "mean_absolute_difference_as_percent_of_the_mean_size": 3.6, "mean_absolute_difference_in_changes_between_members_as_percent_of_their_mean_size": 23.3}, "r²SCAN-D4 against ωB97M-V": {"on_each_member's_sign": {"agree": 3, "disagree": 0}, "on_each_pair's_order": {"agree": 3, "disagree": 0}, "mean_difference": -0.593, "mean_absolute_difference_as_percent_of_the_mean_size": 6.6, "mean_absolute_difference_in_changes_between_members_as_percent_of_their_mean_size": 47.3}, "B2GP-PLYP-D3(BJ) against ωB97M-V": {"on_each_member's_sign": {"agree": 3, "disagree": 0}, "on_each_pair's_order": {"agree": 3, "disagree": 0}, "mean_difference": -0.1, "mean_absolute_difference_as_percent_of_the_mean_size": 1.1, "mean_absolute_difference_in_changes_between_members_as_percent_of_their_mean_size": 4.1}}}, {"quantity": "the adiabatic ionisation energy, in eV", "methods_and_checks": ["Single points in PySCF, in a triple-zeta basis with diffuse functions (quadruple zeta for CCSD(T)), on ωB97X-D3(BJ) structures, with a shared spin–orbit shift and, unless the value is vertical, zero-point energy. A member may never have been made. Each ion has the lowest form that any start reached. Other isomers weren't searched for, and may lie lower. The check that follows covers only the members that are marked as within it. On 23 measured adiabatic ionisation energies of transition metals' compounds (small oxides, carbonyls, Cp compounds and three monofluorides), ωB97M-V is off by a mean of 0.22 eV (2.9%), which passes the limit of 5% that was set beforehand, as do its trends."], "members": [{"member": "Ti(OMe)4", "ωB97M-V": 8.85, "PBE0-D3(BJ)": 8.69, "r²SCAN-D4": 8.56, "B2GP-PLYP-D3(BJ)": 8.82, "CCSD(T)": 8.92}, {"member": "Ti(OMe)3(SMe)", "ωB97M-V": 7.78, "PBE0-D3(BJ)": 7.68, "r²SCAN-D4": 7.65, "B2GP-PLYP-D3(BJ)": 7.66}, {"member": "Ti(SMe)4", "ωB97M-V": 8.07, "PBE0-D3(BJ)": 7.84, "r²SCAN-D4": 7.79, "B2GP-PLYP-D3(BJ)": 7.94}], "agreement": {"margin": 0.05, "all methods": {"on_each_member's_sign": {"agree": 3, "disagree": 0}, "on_each_pair's_order": {"agree": 3, "disagree": 0}}, "PBE0-D3(BJ) against ωB97M-V": {"on_each_member's_sign": {"agree": 3, "disagree": 0}, "on_each_pair's_order": {"agree": 3, "disagree": 0}, "mean_difference": -0.163, "mean_absolute_difference_as_percent_of_the_mean_size": 2.0, "mean_absolute_difference_in_changes_between_members_as_percent_of_their_mean_size": 12.1}, "r²SCAN-D4 against ωB97M-V": {"on_each_member's_sign": {"agree": 3, "disagree": 0}, "on_each_pair's_order": {"agree": 3, "disagree": 0}, "mean_difference": -0.233, "mean_absolute_difference_as_percent_of_the_mean_size": 2.8, "mean_absolute_difference_in_changes_between_members_as_percent_of_their_mean_size": 15.0}, "B2GP-PLYP-D3(BJ) against ωB97M-V": {"on_each_member's_sign": {"agree": 3, "disagree": 0}, "on_each_pair's_order": {"agree": 3, "disagree": 0}, "mean_difference": -0.0933, "mean_absolute_difference_as_percent_of_the_mean_size": 1.1, "mean_absolute_difference_in_changes_between_members_as_percent_of_their_mean_size": 9.3}}}, {"quantity": "the adiabatic electron affinity, in eV", "methods_and_checks": ["Single points in PySCF, in a triple-zeta basis with diffuse functions (quadruple zeta for CCSD(T)), on ωB97X-D3(BJ) structures, with a shared spin–orbit shift and, unless the value is vertical, zero-point energy. A member may never have been made. Each ion has the lowest form that any start reached. Other isomers weren't searched for, and may lie lower. The check that follows covers only the members that are marked as within it. On 36 measured adiabatic electron affinities of transition metals' compounds (mostly oxides and carbonyls, with only two halides), ωB97M-V is off by a mean of 0.20 eV (9.8%), which passes the limit of 12% that was set beforehand, as do its trends."], "members": [{"member": "Ti(OMe)4", "ωB97M-V": 0.5, "PBE0-D3(BJ)": 0.32, "r²SCAN-D4": 0.04, "B2GP-PLYP-D3(BJ)": 0.16, "CCSD(T)": 0.23}, {"member": "Ti(OMe)3(SMe)", "ωB97M-V": 1.05, "PBE0-D3(BJ)": 0.87, "r²SCAN-D4": 0.58, "B2GP-PLYP-D3(BJ)": 0.64}, {"member": "Ti(SMe)4", "ωB97M-V": 2.27, "PBE0-D3(BJ)": 2.03, "r²SCAN-D4": 1.75, "B2GP-PLYP-D3(BJ)": 1.65}], "agreement": {"margin": 0.05, "all methods": {"on_each_member's_sign": {"agree": 2, "disagree": 0, "too_close_to_tell": 1}, "on_each_pair's_order": {"agree": 3, "disagree": 0}}, "PBE0-D3(BJ) against ωB97M-V": {"on_each_member's_sign": {"agree": 3, "disagree": 0}, "on_each_pair's_order": {"agree": 3, "disagree": 0}, "mean_difference": -0.2, "mean_absolute_difference_as_percent_of_the_mean_size": 15.7, "mean_absolute_difference_in_changes_between_members_as_percent_of_their_mean_size": 3.4}, "r²SCAN-D4 against ωB97M-V": {"on_each_member's_sign": {"agree": 2, "disagree": 0, "too_close_to_tell": 1}, "on_each_pair's_order": {"agree": 3, "disagree": 0}, "mean_difference": -0.483, "mean_absolute_difference_as_percent_of_the_mean_size": 38.0, "mean_absolute_difference_in_changes_between_members_as_percent_of_their_mean_size": 3.4}, "B2GP-PLYP-D3(BJ) against ωB97M-V": {"on_each_member's_sign": {"agree": 3, "disagree": 0}, "on_each_pair's_order": {"agree": 3, "disagree": 0}, "mean_difference": -0.457, "mean_absolute_difference_as_percent_of_the_mean_size": 35.9, "mean_absolute_difference_in_changes_between_members_as_percent_of_their_mean_size": 15.8}}}, {"quantity": "the peak of the total cross section for ionisation by electrons, in Å²", "methods_and_checks": ["The binary-encounter-Bethe (BEB) model, on PySCF's Hartree–Fock orbitals with its threshold moved to DFT's ionisation energy, or on G₀W₀'s levels from ωB97X-D3(BJ). Both have core potentials beyond Ne. On 1 measured peak cross section of a transition metal's compound, BEB on Hartree–Fock's levels is off by 0.30 Å² (2.0%), but that is too few to judge."], "members": [{"member": "Ti(OMe)4", "BEB on Hartree–Fock's levels": 20.3, "BEB on G₀W₀'s levels": 23.5}, {"member": "Ti(OMe)3(SMe)", "BEB on Hartree–Fock's levels": 22.3, "BEB on G₀W₀'s levels": 26.0}, {"member": "Ti(SMe)4", "BEB on Hartree–Fock's levels": 29.2, "BEB on G₀W₀'s levels": 33.6}], "agreement": {"BEB on G₀W₀'s levels against BEB on Hartree–Fock's levels": {"on_each_member's_sign": {"agree": 3, "disagree": 0}, "on_each_pair's_order": {"agree": 3, "disagree": 0}, "mean_difference": 3.77, "mean_absolute_difference_as_percent_of_the_mean_size": 15.7, "mean_absolute_difference_in_changes_between_members_as_percent_of_their_mean_size": 13.5}}}, {"quantity": "the mean static electronic polarisability, in Å³", "methods_and_checks": ["ωB97M-V without its VV10 term, in PySCF, with all electrons in x2c-TZVPPall and diffuse functions. The polarisability is the electronic part alone, from the dipole in small static fields. The check that follows covers only the members that are marked as within it. On 16 measured polarisabilities (of hydrides, halides, three metallocenes and OsO4), ωB97M-V is off by a mean of 0.31 Å³ (3.6%), which passes the limit of 6% that was set beforehand, as do its trends."], "members": [{"member": "Ti(OMe)4", "ωB97M-V": 16.4}, {"member": "Ti(OMe)3(SMe)", "ωB97M-V": 19.1}, {"member": "Ti(SMe)4", "ωB97M-V": 26.8}]}]}